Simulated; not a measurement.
{"material": "SrCu2Ge2", "space_group": "I4/mmm (139)", "method": "Plane-wave PAW DFT in our DFT code, on a perfect, fully ordered crystal, which may really be disordered, or stable only at another pressure or temperature. The main method, r²SCAN, relaxed it at 0 K within its space group, and searched its primitive cell for a lower electronic or magnetic state. Its Fermi surface is in r²SCAN, PBEsol, LAK (the meta-GGA of Lebeda, Aschebrock and Kümmel), HSE06 and r²SCAN with spin–orbit coupling, all from that structure and any moments, with no further search. Spin–orbit coupling is left out unless it's named. The interpolated bands were cut into sheets at a row of energies, for a thermal mean at 295 K, and Chambers's formula was summed over the electrons' semiclassical orbits on them, without magnetic breakdown. Except in any section on phonons, the scattering isn't calculated. Every state is assumed to have either the same mean free path λ or the same relaxation time, whose size then cancels from the weak-field Hall coefficient.", "definitions": "The Hall tensor R is that of E = (R B) × J, and is negative for electrons. Its mean is a third of its trace. The Hall density is 1/|eR|, from that mean, and counts the carriers only for a single round pocket. ρλ is the resistivity times an equal path, and its mean is that of the mean conductivity. The Hall mobility is the size of the mean R over the mean resistivity, so in an anisotropic metal it mixes directions. It's left out where the anisotropy is extreme, or puts it above the mobility for every choice of axes. The ballistic conductance is per area of the named plane. x lies along a, y in the plane of a and b, and z at right angles to both.", "tests": "Our tests, as shares of a Hall tensor's largest component (or of 0.5e-10 m³/C, if that is more), for assumed scattering: in the main method, finer meshes and sheets moved about 4,000 metals' tensors at 0 K by a median 0.3%, about one in 100 by over 10%, and the worst by 56%. Our own sum over the triangles stands in for the orbits where the usual sheets failed, where ρλ differs over tenfold between directions, or where the tensors at 0 and 295 K lie very far apart. In PBEsol, VASP with BoltzTraP2 repeated 131 cells of up to 8 atoms within a median 2.5% for equal paths and 5% for equal times, though a tenth were over about 20% off, and the worst 73%. The finer settings moved the mean transverse magnetoresistance at 100 T nm by a median 0.3% of itself and up to 20%, where it's over 0.001%. HSE06's k-mesh is twice as coarse as the others', and neither it nor the phonons' meshes were tested.", "lab_check": "Our Hall coefficients missed their lab check, which was fixed beforehand for equal paths. In 15 nonmagnetic compounds at room temperature, two of them silicides and none an aluminide, the main method's differed from the measured ones by a median 59%, with one sign wrong, and 5 of 14 elements' signs were wrong too. For equal times the compounds' differed by 57%, with no sign wrong. With the phonons' own scattering they differed by 39%, with no sign wrong, in the 14 that gave a value. Most of the measurements are of films or were read off figures, and three doubtful ones were left out. Other studies of three of our worst misses, which we looked for only afterwards, differ from those used by up to tenfold and lie nearer to ours, so these figures may overstate our errors up to twofold.", "series": ["Crystals in I4/mmm with 2 Cu, 2 Ge and 1 X in the primitive cell: Hall coefficients", "Crystals in I4/mmm with 2 Ge, 1 Sr and 2 X in the primitive cell: Hall coefficients", "Crystals in I4/mmm with 2 Cu, 1 Sr and 2 X in the primitive cell: Hall coefficients"], "doubts": ["Some of these results are doubtful; see the notes after them."], "with_the_phonons'_scattering": "Its phonons weren't calculated, so its stability is unchecked too.", "Hall_coefficient_at_295_K_for_assumed_scattering_1e-10_m3_C": {"r²SCAN": {"equal_mean_free_paths": {"field along a": 1.21, "field along c": -0.519, "mean": 0.631}, "equal_relaxation_times": {"field along a": 1.48, "field along c": -0.259, "mean": 0.901}}, "PBEsol": {"equal_mean_free_paths": {"field along a": 1.32, "field along c": -0.466, "mean": 0.724}, "equal_relaxation_times": {"field along a": 1.64, "field along c": -0.206, "mean": 1.02}}, "LAK": {"equal_mean_free_paths": {"field along a": 1.22, "field along c": -0.499, "mean": 0.648}, "equal_relaxation_times": {"field along a": 1.35, "field along c": -0.296, "mean": 0.804}}, "HSE06": {"equal_mean_free_paths": {"field along a": 0.978, "field along c": -0.483, "mean": 0.491}, "equal_relaxation_times": {"field along a": 1.18, "field along c": -0.179, "mean": 0.725}}, "r²SCAN with spin–orbit coupling": {"equal_mean_free_paths": {"field along a": 1.21, "field along c": -0.523, "mean": 0.63}, "equal_relaxation_times": {"field along a": 1.47, "field along c": -0.286, "mean": 0.884}}}, "its_mean_for_equal_paths": {"sign": "All 5 methods with a value have it positive, though they share that assumption.", "range_across_methods_1e-10_m3_C": 0.233, "as_percent_of_their_mean_size": 37.0}, "from_that_mean": {"r²SCAN": {"sign": "as of holes", "Hall_density_1e22_per_cm3": 9.9, "Hall_density_per_atom": 1.82, "Hall_mobility_for_each_nm_of_path_cm2_V_s": 0.485}, "PBEsol": {"sign": "as of holes", "Hall_density_1e22_per_cm3": 8.62, "Hall_density_per_atom": 1.59, "Hall_mobility_for_each_nm_of_path_cm2_V_s": 0.559}, "LAK": {"sign": "as of holes", "Hall_density_1e22_per_cm3": 9.63, "Hall_density_per_atom": 1.77, "Hall_mobility_for_each_nm_of_path_cm2_V_s": 0.499}, "HSE06": {"sign": "as of holes", "Hall_density_1e22_per_cm3": 12.7, "Hall_density_per_atom": 2.34, "Hall_mobility_for_each_nm_of_path_cm2_V_s": 0.38}, "r²SCAN with spin–orbit coupling": {"sign": "as of holes", "Hall_density_1e22_per_cm3": 9.91, "Hall_density_per_atom": 1.82, "Hall_mobility_for_each_nm_of_path_cm2_V_s": 0.484}}, "by_band_in_r²SCAN_for_equal_paths": {"about": "The bands near the Fermi level, upwards in energy, but for those with next to no part. Two that a screw axis sticks together on a face of the zone count as one.", "bands": [{"percent_of_the_conductivity": 11.9, "part_of_the_mean_Hall_coefficient_1e-10_m3_C": 0.708}, {"percent_of_the_conductivity": 49.0, "part_of_the_mean_Hall_coefficient_1e-10_m3_C": 0.956}, {"percent_of_the_conductivity": 39.1, "part_of_the_mean_Hall_coefficient_1e-10_m3_C": -1.03}]}, "magnetoresistance": {"about": "The rise of the resistivity in a field, in % and to no finer than 0.001, for equal paths. It depends only on the field times the path. A mean is over fields and currents along x, y and z. These values have no lab check. In LAK the program warned that the magnetoresistance hadn't converged for some directions of the field.", "transverse_mean": {"r²SCAN": {"100 T nm": 0.69, "1000 T nm": 21.0}, "PBEsol": {"100 T nm": 0.72, "1000 T nm": 21.0}, "LAK": {"100 T nm": 0.67, "1000 T nm": 21.0}, "HSE06": {"100 T nm": 0.68, "1000 T nm": 21.0}, "r²SCAN with spin–orbit coupling": {"100 T nm": 0.66, "1000 T nm": 21.0}}, "longitudinal_mean": {"r²SCAN": {"100 T nm": 0.2, "1000 T nm": 7.1}, "PBEsol": {"100 T nm": 0.19, "1000 T nm": 7.1}, "LAK": {"100 T nm": 0.19, "1000 T nm": 7.3}, "HSE06": {"100 T nm": 0.2, "1000 T nm": 7.5}, "r²SCAN with spin–orbit coupling": {"100 T nm": 0.18, "1000 T nm": 7.1}}, "in_r²SCAN_at_100_T_nm": {"field along x": {"current along x": 0.18, "current along y": 0.45, "current along z": 1.3}, "field along y": {"current along x": 0.45, "current along y": 0.18, "current along z": 1.3}, "field along z": {"current along x": 0.28, "current along y": 0.28, "current along z": 0.22}}}, "Fermi_surface": {"r²SCAN": {"rho_lambda_1e-16_ohm_m2": {"along a": 14.8, "along c": 10.5, "mean": 13.0}, "mean_speed_1e5_m_s": 9.02, "ballistic_conductance_1e15_S_m2": {"(001)": 0.654, "(100)": 0.536, "(110)": 0.528, "(101)": 0.558, "(111)": 0.54}}, "PBEsol": {"rho_lambda_1e-16_ohm_m2": {"along a": 14.9, "along c": 10.3, "mean": 13.0}, "mean_speed_1e5_m_s": 8.76, "ballistic_conductance_1e15_S_m2": {"(001)": 0.664, "(100)": 0.532, "(110)": 0.528, "(101)": 0.557, "(111)": 0.541}}, "LAK": {"rho_lambda_1e-16_ohm_m2": {"along a": 14.7, "along c": 10.5, "mean": 13.0}, "mean_speed_1e5_m_s": 9.03, "ballistic_conductance_1e15_S_m2": {"(001)": 0.649, "(100)": 0.538, "(110)": 0.529, "(101)": 0.559, "(111)": 0.54}}, "HSE06": {"rho_lambda_1e-16_ohm_m2": {"along a": 14.8, "along c": 10.3, "mean": 12.9}, "mean_speed_1e5_m_s": 10.4, "ballistic_conductance_1e15_S_m2": {"(001)": 0.665, "(100)": 0.536, "(110)": 0.529, "(101)": 0.56, "(111)": 0.541}}, "r²SCAN with spin–orbit coupling": {"rho_lambda_1e-16_ohm_m2": {"along a": 14.8, "along c": 10.5, "mean": 13.0}, "mean_speed_1e5_m_s": 8.99, "ballistic_conductance_1e15_S_m2": {"(001)": 0.651, "(100)": 0.536, "(110)": 0.528, "(101)": 0.558, "(111)": 0.539}}}, "at_0_K": {"Hall_coefficient_1e-10_m3_C": {"r²SCAN": {"equal_mean_free_paths": {"field along a": 1.25, "field along c": -0.562, "mean": 0.649}, "equal_relaxation_times": {"field along a": 1.5, "field along c": -0.274, "mean": 0.906}}}, "largest_change_of_a_component_with_finer_meshes_and_sheets_in_r²SCAN": {"equal_mean_free_paths": {"1e-10_m3_C": 0.002, "percent_of_the_largest_component": 0.2}, "equal_relaxation_times": {"1e-10_m3_C": 0.003, "percent_of_the_largest_component": 0.2}}}, "copper_calculated_likewise": {"Hall_coefficient_at_295_K_1e-10_m3_C": {"with_the_phonons'_scattering": {"r²SCAN": -0.399, "PBEsol": -0.389, "RPBE": -0.477}, "equal_mean_free_paths": {"r²SCAN": -0.357, "PBEsol": -0.358, "LAK": -0.35, "HSE06": -0.375}, "equal_relaxation_times": {"r²SCAN": -0.452, "PBEsol": -0.453, "LAK": -0.444, "HSE06": -0.472}}, "transverse_magnetoresistance_at_100_T_nm_percent": {"r²SCAN": 0.027, "PBEsol": 0.027, "LAK": 0.027, "HSE06": 0.028}}, "structure_in_r²SCAN": {"conventional_cell": {"lengths_A": [4.2474, 4.2474, 10.2053], "angles_deg": [90.0, 90.0, 90.0]}, "primitive_vectors_A": [[-2.1237, 2.1237, 5.1026], [2.1237, -2.1237, 5.1026], [2.1237, 2.1237, -5.1026]], "fractional_sites": [["Sr", 0.0, 0.0, 0.0], ["Cu", 0.75, 0.25, 0.5], ["Cu", 0.25, 0.75, 0.5], ["Ge", 0.3729, 0.3729, 0.0], ["Ge", 0.6271, 0.6271, 0.0]]}, "notes_on_the_results": {"doubts": ["In HSE06 the program warned of a possible lower state, with a gap or unpaired spins, though true metals can get that warning too. None was searched for.", "In r²SCAN its bands' parts of the mean Hall coefficient for equal paths nearly cancel, so unequal scattering could change even its sign."]}, "run_times": ["r²SCAN relaxation of the crystal, with a search for lower electronic states, in our DFT code (5 atoms): 264 s on 32 vCPUs (Intel Xeon).", "r²SCAN Fermi sheets at 295 K, with their orbits in a magnetic field, in our DFT code (5 atoms): 264 s on 16 vCPUs (AMD EPYC).", "r²SCAN Fermi sheets at 0 K, with their orbits in a magnetic field, in our DFT code, 2 runs (5 atoms): 17 to 65 s each on 16 vCPUs (AMD EPYC, AMD EPYC 9R45).", "PBEsol Fermi sheets at 295 K, with their orbits in a magnetic field, in our DFT code (5 atoms): 173 s on 16 vCPUs (Intel Xeon).", "LAK Fermi sheets at 295 K, with their orbits in a magnetic field, in our DFT code (5 atoms): 122 s on 16 vCPUs (AMD EPYC).", "HSE06 Fermi sheets at 295 K, with their orbits in a magnetic field, in our DFT code (5 atoms): 151 s on 16 vCPUs (AMD EPYC).", "r²SCAN with spin–orbit coupling Fermi sheets at 295 K, with their orbits in a magnetic field, in our DFT code (5 atoms): 129 s on 16 vCPUs (Intel Xeon)."]}